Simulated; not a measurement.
{"material": "amorphous La₀.₈Sm₀.₂O₁.₅ on InGaAs₂", "family": "amorphous insulators on silicon, germanium and other cubic channels", "design": {"channel": "InGaAs2", "host": "La", "guest": "Sm", "share": 0.2, "nitrogen": 0}, "what": "one cell of amorphous La₀.₈Sm₀.₂O₁.₅", "formula": "La29Sm7O54", "method": "Quenched from the melt with the learned potential PET-MAD, which also gave the vibrations, and relaxed with its cell in r²SCAN (our DFT code). The gap with vibrations is from one snapshot, so its difference from the gap at rest is noisy. A gap is at Γ. It passes over one filled level for every 20 anions, and up to as many empty ones that are spread over fewer than ten atoms. The optical permittivity is from r²SCAN in VASP.", "check_against_measurements": {"summary": "This method failed its check, against internal photoemission from one group on 12 channels and photoemission from seven groups on silicon. Between channels, a change in the insulator's conduction edge over the channel's valence edge was 0.68 eV off (root mean square), where 0.5 was allowed and predicting no change gives 0.70. A change of insulator was 0.69 eV off for electrons, against 0.64, and 0.87 for holes, against 0.92. Without silica, both were about twice as far off as predicting no change. Against internal photoemission, the conduction edges of insulators other than silica lay 0.5 eV too low on silicon, on average, and 0.5 eV too high on germanium. Barriers for holes were 0.7 eV too high on average, and Al₂O₃'s and HfO₂'s on silicon 0.9 to 2.3 eV too high. Nine of the alloy channels weren't compared, SiGe among them. The channel's gap, which the barrier for electrons subtracts, is unchecked, as are the density, the permittivity and the bonds.", "properties": {}}, "known_limit": "Where our DFT code holds a lanthanide's 4f shell in the core, it uses pslibrary's PAW files with an added f projector. That projector was set by agreement with VASP, so a repeat in VASP isn't wholly independent.", "caveats": ["The learned potential treated Sm as Y. DFT has Sm with its 4f shell in the core, so the edges leave out any 4f levels.", "By our own rule, a cell is partly crystallised if its cations' strongest Bragg peak is over half a perfect crystal's. Glassy ones have 0.15 to 0.4 of it, and some lie between.", "The hybrid's gaps of these glasses can miss those of real films by about 2 eV either way. Silica's is 9.9 eV against a measured 8.9 (Afanas'ev and Stesmans, 2000)."], "quench_ps": 13.8, "partly_crystallised": true, "density_g_cm3": 6.56, "optical_permittivity_zz": 4.346, "gap_ev": {"r2scan": 3.95, "hse06": 4.934, "dielectric_dependent_pbe0": 5.495, "dielectric_dependent_pbe0_with_vibrations": 5.313}, "cations": {"La": {"anions_around": 6.379, "median_bond_angstrom": 2.445}, "Sm": {"anions_around": 6.143, "median_bond_angstrom": 2.348}}, "largest_force_left_ev_angstrom": 0.051, "structure_from_learned_potential": {"lattice_angstrom": [[11.328, 0.0, 0.0], [0.0, 11.328, 0.0], [0.0, 0.0, 11.328]], "sites_fractional": [["O", 0.2797, 0.0665, 0.5418], ["La", 0.509, 0.3651, 0.492], ["O", 0.725, 0.7547, 0.6855], ["O", 0.9224, 0.3421, 0.9988], ["La", 0.2507, 0.8312, 0.2174], ["Sm", 0.7612, 0.8728, 0.9418], ["O", 0.418, 0.9841, 0.2105], ["O", 0.9538, 0.7705, 0.5482], ["La", 0.4448, 0.9759, 0.9742], ["Sm", 0.6729, 0.5672, 0.2941], ["La", 0.2564, 0.4653, 0.6849], ["La", 0.5986, 0.9317, 0.6892], ["O", 0.8066, 0.8813, 0.3029], ["O", 0.7451, 0.445, 0.1649], ["La", 0.0863, 0.6234, 0.44], ["La", 0.7663, 0.1565, 0.4451], ["O", 0.1229, 0.7301, 0.8279], ["La", 0.8154, 0.1519, 0.0024], ["O", 0.1181, 0.4248, 0.3827], ["O", 0.2994, 0.9341, 0.8315], ["O", 0.153, 0.2779, 0.6463], ["O", 0.8241, 0.6957, 0.9969], ["La", 0.5696, 0.6158, 0.7215], ["O", 0.7383, 0.0594, 0.8198], ["O", 0.7118, 0.3596, 0.407], ["La", 0.119, 0.9216, 0.504], ["La", 0.9113, 0.0495, 0.6947], ["O", 0.656, 0.6266, 0.479], ["O", 0.3627, 0.5358, 0.0705], ["Sm", 0.6243, 0.9203, 0.2374], ["O", 0.9788, 0.0928, 0.4566], ["La", 0.8015, 0.4729, 0.5521], ["La", 0.4317, 0.3941, 0.938], ["O", 0.5941, 0.7199, 0.1974], ["La", 0.4475, 0.0574, 0.4273], ["O", 0.6139, 0.1167, 0.3089], ["O", 0.6552, 0.9933, 0.0616], ["La", 0.7742, 0.4914, 0.9657], ["O", 0.5593, 0.88, 0.43], ["O", 0.3473, 0.7917, 0.0396], ["O", 0.8534, 0.1904, 0.2201], ["O", 0.8414, 0.5034, 0.769], ["Sm", 0.7716, 0.8019, 0.4861], ["La", 0.6202, 0.2343, 0.7538], ["O", 0.0434, 0.5224, 0.629], ["O", 0.1373, 0.2673, 0.1995], ["O", 0.4856, 0.0805, 0.7949], ["O", 0.05, 0.5445, 0.1339], ["O", 0.2353, 0.753, 0.545], ["La", 0.1163, 0.2676, 0.9981], ["O", 0.5098, 0.4559, 0.2989], ["La", 0.9358, 0.697, 0.7394], ["La", 0.9367, 0.7219, 0.1739], ["O", 0.0651, 0.8048, 0.3211], ["O", 0.2825, 0.6458, 0.3162], ["O", 0.5784, 0.5399, 0.9203], ["O", 0.1809, 0.0264, 0.3062], ["O", 0.2332, 0.092, 0.0126], ["O", 0.104, 0.7945, 0.0783], ["La", 0.3021, 0.4468, 0.2503], ["La", 0.9472, 0.3952, 0.2313], ["O", 0.9138, 0.8838, 0.822], ["O", 0.5711, 0.8183, 0.8955], ["La", 0.6065, 0.2861, 0.191], ["La", 0.1493, 0.2279, 0.4453], ["La", 0.4353, 0.703, 0.4531], ["La", 0.0926, 0.9338, 0.9188], ["O", 0.5722, 0.1651, 0.558], ["La", 0.9687, 0.0169, 0.2519], ["O", 0.7607, 0.9796, 0.5651], ["O", 0.466, 0.7791, 0.6457], ["O", 0.356, 0.6038, 0.8122], ["La", 0.9847, 0.353, 0.7548], ["O", 0.6293, 0.4243, 0.6492], ["O", 0.9966, 0.1528, 0.8668], ["Sm", 0.2907, 0.7741, 0.7334], ["O", 0.351, 0.2494, 0.3672], ["O", 0.8777, 0.5794, 0.3448], ["O", 0.1821, 0.4205, 0.8816], ["O", 0.9135, 0.9714, 0.058], ["La", 0.1893, 0.6188, 0.9856], ["O", 0.4076, 0.5293, 0.5576], ["La", 0.2818, 0.1206, 0.733], ["O", 0.6429, 0.2913, 0.9678], ["O", 0.841, 0.2635, 0.635], ["Sm", 0.4995, 0.6816, 0.0301], ["O", 0.4068, 0.2856, 0.1141], ["O", 0.4025, 0.319, 0.7438], ["Sm", 0.2948, 0.1411, 0.1916], ["O", 0.1073, 0.9827, 0.6974]]}, "structure_after_r2scan": {"lattice_angstrom": [[10.942, -0.165, -0.032], [-0.165, 11.315, 0.099], [-0.032, 0.099, 12.157]], "sites_fractional": [["O", 0.2612, 0.0655, 0.5447], ["La", 0.5186, 0.3783, 0.4907], ["O", 0.7272, 0.7356, 0.667], ["O", 0.913, 0.3149, 0.9413], ["La", 0.2692, 0.8178, 0.2157], ["Sm", 0.7661, 0.8766, 0.9699], ["O", 0.4123, 0.983, 0.2464], ["O", 0.9429, 0.7335, 0.5219], ["La", 0.4405, 0.9889, 0.959], ["Sm", 0.6729, 0.5874, 0.2693], ["La", 0.2651, 0.4631, 0.6986], ["La", 0.6101, 0.9216, 0.7094], ["O", 0.8147, 0.8816, 0.2994], ["O", 0.7351, 0.439, 0.1586], ["La", 0.1036, 0.6122, 0.4382], ["La", 0.7722, 0.1627, 0.4742], ["O", 0.1198, 0.7236, 0.8396], ["La", 0.7775, 0.1635, 0.0055], ["O", 0.1231, 0.4194, 0.3602], ["O", 0.2842, 0.9425, 0.8227], ["O", 0.1637, 0.2859, 0.6345], ["O", 0.752, 0.701, 0.0702], ["La", 0.5655, 0.6098, 0.7308], ["O", 0.7458, 0.061, 0.8358], ["O", 0.7327, 0.3632, 0.4138], ["La", 0.0989, 0.9134, 0.481], ["La", 0.9227, 0.0424, 0.723], ["O", 0.6595, 0.6294, 0.4525], ["O", 0.3589, 0.5445, 0.0709], ["Sm", 0.6139, 0.9271, 0.245], ["O", 0.9763, 0.111, 0.4347], ["La", 0.8091, 0.5089, 0.5323], ["La", 0.4382, 0.3922, 0.9511], ["O", 0.5424, 0.7336, 0.2182], ["La", 0.4448, 0.0574, 0.4436], ["O", 0.622, 0.1162, 0.3346], ["O", 0.6366, 0.0011, 0.0691], ["La", 0.7907, 0.4969, 0.9745], ["O", 0.5624, 0.8825, 0.4365], ["O", 0.3569, 0.8157, 0.0343], ["O", 0.8303, 0.2048, 0.1998], ["O", 0.8623, 0.5267, 0.7958], ["Sm", 0.7619, 0.8145, 0.4807], ["La", 0.6229, 0.2428, 0.7472], ["O", 0.0487, 0.5238, 0.6249], ["O", 0.1078, 0.2401, 0.185], ["O", 0.4888, 0.0761, 0.7804], ["O", 0.9998, 0.531, 0.0953], ["O", 0.2397, 0.7624, 0.5275], ["La", 0.1084, 0.2442, 0.9889], ["O", 0.518, 0.4561, 0.3047], ["La", 0.945, 0.7123, 0.7187], ["La", 0.9415, 0.7206, 0.1898], ["O", 0.0836, 0.7797, 0.3191], ["O", 0.294, 0.6354, 0.3222], ["O", 0.5859, 0.5453, 0.9209], ["O", 0.1676, 0.0158, 0.3032], ["O", 0.2497, 0.0811, 0.0243], ["O", 0.1065, 0.7788, 0.0831], ["La", 0.3156, 0.4496, 0.2456], ["La", 0.9445, 0.3913, 0.2331], ["O", 0.9081, 0.868, 0.8438], ["O", 0.5819, 0.8281, 0.8892], ["La", 0.6116, 0.2824, 0.2224], ["La", 0.1541, 0.2326, 0.4515], ["La", 0.4396, 0.7059, 0.4604], ["La", 0.1062, 0.9184, 0.934], ["O", 0.5643, 0.1838, 0.5602], ["La", 0.965, 0.0489, 0.2386], ["O", 0.7755, 0.982, 0.5848], ["O", 0.4672, 0.7816, 0.6502], ["O", 0.3511, 0.6114, 0.8079], ["La", 0.9797, 0.364, 0.7496], ["O", 0.6458, 0.4399, 0.6383], ["O", 0.0814, 0.1329, 0.8298], ["Sm", 0.2714, 0.7853, 0.7172], ["O", 0.3568, 0.2477, 0.3681], ["O", 0.8898, 0.571, 0.3284], ["O", 0.1842, 0.4067, 0.8883], ["O", 0.9284, 0.0052, 0.0494], ["La", 0.1768, 0.6029, 0.9775], ["O", 0.4065, 0.5283, 0.5652], ["La", 0.2788, 0.1301, 0.7259], ["O", 0.6289, 0.2942, 0.9441], ["O", 0.8413, 0.246, 0.6542], ["Sm", 0.5129, 0.6925, 0.0317], ["O", 0.4151, 0.2938, 0.1263], ["O", 0.4134, 0.3245, 0.7632], ["Sm", 0.2924, 0.138, 0.1997], ["O", 0.0747, 0.9063, 0.6696]]}, "run_times": ["r²SCAN and HSE06 on the channel's crystal in our DFT code (8 atoms): 279 s on 16 vCPUs (AMD EPYC).", "melt, quench and vibrations of the glass with PET-MAD, 6 runs (90 atoms): 1,674 to 1,742 s each on 4 vCPUs (AMD EPYC).", "r²SCAN relaxation of the glass in our DFT code, 6 runs (90 atoms): 443 to 1,576 s each on 16 vCPUs (AMD EPYC, Intel Xeon).", "levels of the glass in our DFT code, once with HSE06 and twice with dielectric-dependent PBE0, 6 runs (90 atoms): 306 to 807 s each on 16 vCPUs (AMD EPYC, Intel Xeon).", "melt and quench of the insulator on the channel with PET-MAD, 10 runs (225 atoms): 571 to 1,683 s each on 16 vCPUs (AMD EPYC, Intel Xeon).", "r²SCAN relaxation of the stack in our DFT code, 10 runs (225 atoms): 326 to 1,019 s each on 16 vCPUs (AMD EPYC, Intel Xeon)."]}